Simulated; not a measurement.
{"formula": "Ca2SbAs2", "space_group": "P4/mbm", "property": "plasma frequency and Fermi velocity", "method": {"name": "r²SCAN+rVV10", "program": "The DFT code and BoltzTraP2 26.3.1", "known_error": "In our tests on 28 metals, its plasma frequencies missed the measured ones by 13% in the median and were mostly too high, most of all in the magnets Fe and FeSn, at 1.7 and 2.6 times the measured."}, "notes": ["BoltzTraP2 interpolated the bands from 225 irreducible k-points. The sums over the Fermi surface are at 300 K, without spin–orbit coupling. The plasma frequency is Drude's, unscreened. All electrons are taken to have one mean free path λ, which isn't calculated. Correlations that make electrons heavier are left out."], "structure": {"cell": {"a": 7.816, "c": 4.018}, "sites": [["Ca", "4g", 0.1491, 0.6491, 0], ["Sb", "2b", 0, 0, 0.5], ["As", "4h", 0.3405, 0.8405, 0.5]], "relaxed_in": "r²SCAN+rVV10", "starting_structure": "a calculated one from the Alexandria database"}, "values": {"plasma_frequency_eV": 3.05, "rms_fermi_velocity_1e5_m_per_s": 5.85, "resistivity_times_mean_free_path_1e-16_ohm_m2": 34.2, "lowest_plasma_frequency_eV": 2.24, "highest_plasma_frequency_eV": 4.23, "resistivity_times_mean_free_path_along_best_axis_1e-16_ohm_m2": 22.4, "resistivity_times_mean_free_path_along_worst_axis_1e-16_ohm_m2": 46.4}, "ground_state": {"method": "r²SCAN+rVV10", "program": "dft", "energy_above_hull_meV_per_atom": 104, "magnetic_order": "none"}, "notes_on_the_results": {"notes": ["The plasma frequency is 2.24 eV in the ab plane and 4.23 along c, with a root mean square of 3.05. On their own k-mesh, these sums have 0.26 states per eV and atom at the Fermi level.", "The resistivity times λ is 46.4 × 10⁻¹⁶ Ω m² in the ab plane and 22.4 along c, with a harmonic mean of 34.2."]}, "run_times": {"this_property": ["r²SCAN+rVV10 single point with band energies, 5 runs (10 atoms, 180 k-points): from 10 s (bands at 42 k-points) to 14 s (bands at 320 k-points) on 16 vCPUs (AMD EPYC), summing to 61 s.", "BoltzTraP2, band interpolation and Boltzmann transport, 3 runs (10 atoms, 5 bands): from 5 s (225 irreducible k-points) to 7 s (96 irreducible k-points) on 4 vCPUs (Intel Xeon), summing to 18 s.", "Together these used 17 vCPU-minutes."]}}